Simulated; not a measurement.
{"formula": "CoB", "space_group": "Pnma", "property": "relaxed structure and ground state", "method": {"name": "PBE", "program": "dft", "in_general": "The crystal is relaxed with density functional theory in a plane-wave PAW code, using PBE, a GGA functional, with spin. DFT starts from a learned potential's guess (PET-MAD or PET-OMat) where that lies near the starting structure, and from the starting structure too where the guess goes far. A few collinear magnetic orders are tried wherever a moment survives, and the relaxation keeps the starting symmetry unless such an order lowers it. All this is at 0 K, for perfectly ordered crystals, without zero-point energy, spin–orbit coupling, a Hubbard U or long-range dispersion forces."}, "structure": {"cell": {"a": 5.162, "b": 3.063, "c": 3.915}, "sites": [["Co", "4c", 0.177, 0.25, 0.1273], ["B", "4c", 0.0319, 0.25, 0.6239]], "relaxed_in": "PBE", "starting_structure": "a measured one from the Crystallography Open Database", "before_relaxation": {"space_group": "Pnma", "cell": {"a": 5.243, "b": 3.037, "c": 3.948}, "sites": [["Co", "4c", 0.18, 0.25, 0.125], ["B", "4c", 0.037, 0.25, 0.64]]}}, "values": {"volume_Å3_per_atom": 7.74, "density_g_per_cm3": 7.48, "formation_energy_eV_per_atom": -0.399, "band_gap_eV": 0.0, "magnetic_order": "none"}, "measured": ["Measured at an unlisted temperature: a = 5.243 Å, b = 3.037 Å and c = 3.948 Å (Wyckoff, Crystal Structures, volume 1, 1963; COD 9008945). The relaxed volume is 1.5% smaller. In the measured cell, the relaxed fractional coordinates put every atom within 0.07 Å of its measured place. One B atom's 2 nearest B in the measured crystal lie at a mean of 1.92 Å, and in the relaxed one the same atoms lie at a mean of 1.84 Å. Either the calculation or the measurement may be at fault, since published coordinates are often much less sure than the cell."], "notes_on_the_results": {"notes": ["Relaxed CoB: space group Pnma, 8 atoms in the primitive cell, 7.74 Å³ per atom, 7.48 g/cm³", "Neighbours: Co has 7 B (2 at 2.08, 3 at 2.11 and 2 at 2.15 Å) and 8 Co (2 at 2.58, 4 at 2.60 and 2 at 2.75 Å). B has 2 B at 1.84 Å (112° apart) and 7 Co (2 at 2.08, 3 at 2.11 and 2 at 2.15 Å).", "Formation energy: −0.399 eV per atom, from ferromagnetic hcp Co (space group P6_3/mmc) and α-rhombohedral B (space group R-3m).", "Magnetism: no moments. No lower state came from starting with parallel or opposed spins.", "Band gap (PBE): none, as the valence and conduction bands overlap, by at least 0.14 eV. The density of states at the Fermi level, averaged over about 0.1 eV, is 0.14 per eV per atom."]}, "run_times": {"this_calculation": ["PBE single point, 9 runs (8 atoms): from 5 s (504 k-points, light settings) to 10 s (1,386 k-points) on 4 vCPUs (AMD EPYC), summing to 73 s.", "PBE single point, 2 runs (16 atoms, 288 k-points, spin-polarised, light settings): 5 to 8 s each on 16 vCPUs.", "PBE relaxation (8 atoms, 600 k-points, 10 steps): 16 s on 4 vCPUs (AMD EPYC).", "PBE single point with band energies, 3 runs (8 atoms, 756 k-points): from 6 s (bands at 14 k-points) to 14 s (bands at 550 k-points) on 4 vCPUs (AMD EPYC), summing to 26 s.", "PBE single point with band energies (8 atoms, 756 k-points, bands at 1,797 k-points): 12 s on 16 vCPUs (AMD EPYC).", "Together these used 14 vCPU-minutes."]}}